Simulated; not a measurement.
{"formula": "K6CuF12", "space_group": "R-3", "property": "band gap", "method": {"name": "HSE06, without phonons or spin–orbit coupling", "program": "dft", "known_error": "In our tests on 44 magnetic insulators of 3d metals, HSE06 missed the measured gap, mostly an edge of absorption, by 0.7 eV on average, and was usually too wide."}, "notes": ["The least direct gap is taken within one spin.", "Excitations within a partly filled d shell can absorb light far below this gap.", "Coordinates of k are in the reciprocal axes of the conventional cell.", "The remaining notes are on the crystal's structure and ground state.", "r²SCAN can choose the wrong magnetic order, or give one to a crystal that really has none."], "structure": {"cell": {"a": 10.778, "c": 10.213}, "sites": [["K", "18f", 0.0574, 0.486, 0.3292], ["Cu", "3a", 0, 0, 0], ["F", "18f", 0.0328, 0.1606, 0.8959], ["F", "18f", 0.0668, 0.4938, 0.0618]], "relaxed_in": "r²SCAN", "starting_structure": "a calculated one from the Alexandria database"}, "values": {"band_gap_eV": 3.02, "gap_type": "between opposite spins", "valence_top_at": "zone-boundary point k = (0.5, 0.5, 0)", "conduction_bottom_at": "zone-boundary point k = (0, 1, 0.5)", "least_direct_gap_eV": 3.28, "least_direct_gap_at": "zone-boundary point k = (0, 1, 0.5)"}, "ground_state": {"method": "r²SCAN", "program": "dft", "energy_above_hull_meV_per_atom": 47, "band_gap_eV": 0.83, "magnetic_order": "ferromagnetic"}, "notes_on_the_results": {"notes": ["The valence top is in the majority spin, and the conduction bottom in the other."]}, "run_times": {"this_property": ["HSE06 single point with band energies (19 atoms, 3×3×3 k-mesh, bands at 3 k-points, spin-polarised): 27 s on 16 vCPUs (AMD EPYC)."]}}